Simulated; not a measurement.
{"formula": "K2MnU2Se6", "space_group": "C2/m", "property": "band gap", "method": {"name": "HSE06, without phonons or spin–orbit coupling", "program": "dft", "known_error": "We have no test on such magnets, and in our tests on four magnetic dioxides of actinides HSE06 missed the measured gap by 0.3 eV on average."}, "notes": ["The least direct gap is taken within one spin.", "HSE06's band edges were sought on its k-mesh, at points where the ground state's bands lie at or near their edges, and where its own levels pointed to a narrower gap. So a place that symmetry doesn't fix is usually taken from those bands, and is only rough.", "HSE06 can hold up moments and open a false gap in a compound that is really a metal, as many with one d electron or a mixed valence are.", "HSE06 with spin–orbit coupling isn't set up here for magnets.", "Spin–orbit coupling, which is left out, splits a partly filled f shell, and may change this gap markedly.", "Coordinates of k are in the reciprocal axes of the conventional cell.", "The remaining notes are on the crystal's structure and ground state.", "A partly filled 5f shell has several states in r²SCAN, and a calculation can end in one that is up to 0.1 eV per atom above the lowest, with another gap and another ranking of the magnetic orders.", "The ground state's moments on uranium are the spins alone, without the orbital moments that spin–orbit coupling brings. The real moments on uranium, and their order, may be quite different, or they may vanish.", "r²SCAN puts the filled 5f levels of uranium too high and the empty ones too low, which can close a gap, and then makes its magnetic order unreliable.", "Without a U, r²SCAN+rVV10 can turn an insulating sulfide or selenide with moments into a metal, as r²SCAN did GaV₄S₈ in our tests, though most such metals had no gap in HSE06 either.", "r²SCAN+rVV10 can give a metal moments that are too large, or that the real one lacks, and can choose the wrong order."], "caution": "Some of these results are doubtful; see the notes after them.", "structure": {"cell": {"a": 7.065, "b": 12.218, "c": 8.044, "beta": 106.96}, "sites": [["K", "4g", 0, 0.1659, 0], ["Mn", "2c", 0, 0, 0.5], ["U", "4h", 0, 0.3337, 0.5], ["Se", "4i", 0.2582, 0, 0.3017], ["Se", "8j", 0.2316, 0.1646, 0.7019]], "relaxed_in": "r²SCAN+rVV10", "starting_structure": "a calculated one from the Alexandria database"}, "values": {"band_gap_eV": 1.87, "gap_type": "indirect, but nearly direct", "valence_top_at": "Γ", "conduction_bottom_at": "near k = (0.5, 0, −0.5)", "least_direct_gap_eV": 1.9, "least_direct_gap_at": "Γ", "band_gap_with_spin_orbit_eV": null}, "ground_state": {"method": "r²SCAN+rVV10", "program": "dft", "energy_above_hull_meV_per_atom": 31, "band_gap_eV": 0.0, "band_gap_with_spin_orbit_eV": 0.0, "magnetic_order": "ferromagnetic", "kind_of_order_is_decided_in_this_method": false}, "notes_on_the_results": {"notes": ["Both edges belong to the majority spin.", "HSE06's state is the lower of two that were found with the d or f orbitals filled differently, by 54 meV per atom.", "The structure was relaxed as a metal's, since r²SCAN+rVV10 leaves it no gap.", "The remaining notes are on the crystal's structure and ground state.", "The magnetic order is undecided, since the lowest states are too close to rank with confidence."]}, "run_times": {"this_property": ["HSE06 single point with band energies (11 atoms, 48 k-points, bands at 9 k-points, spin-polarised): 13 min on 16 vCPUs (Intel Xeon).", "HSE06 single point with band energies (11 atoms, 48 k-points, bands at 9 k-points, spin-polarised): 21 min on 32 vCPUs (Intel Xeon).", "PBEsol+U single point, 2 runs (11 atoms, 8 k-points, spin-polarised): 17 to 37 s each on 4 vCPUs (Intel Xeon).", "PBEsol+U search for the lowest filling of the orbitals (11 atoms, 8 k-points, spin-polarised, light settings): 2.4 min on 4 vCPUs (Intel Xeon).", "Together these used 15 vCPU-hours."]}}